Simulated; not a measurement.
{"formula": "Ge(SH)2S", "space_group": "Imm2", "property": "spin–orbit splittings at the band edges", "method": {"name": "r²SCAN with spin–orbit coupling", "program": "dft", "known_error": "In our tests on 11 semiconductors with no atom heavier than tellurium, r²SCAN's split-off energies were typically 5% under the measured ones (in Carrier and Wei, arXiv:cond-mat/0403409), while its gaps are usually too narrow, and its spin splittings have had only one test against measurement (Sakano et al., arXiv:1205.3005)."}, "notes": ["The bands, and so the gap, were made self-consistent with spin–orbit coupling, with no atom moved.", "Coordinates of k are in the reciprocal axes of the conventional cell.", "The remaining notes are on the crystal's structure and ground state.", "The gap in r²SCAN+rVV10 is typically 20 to 30% too narrow, by our tests."], "values": {"r²SCAN_gap_without_the_coupling_eV": 1.54, "r²SCAN_gap_with_the_coupling_eV": 1.54, "valence_top_at": "zone-boundary point k = (0, 1, 0)", "conduction_bottom_at": "near k = (0, 1, 0.33)", "valence_spin_splitting_meV": 0, "valence_spin_splitting_coefficient_α_eV_Å": "under 0.05", "conduction_spin_splitting_meV": 0}, "structure": {"cell": {"a": 3.546, "b": 10.941, "c": 5.658}, "sites": [["Ge", "2a", 0, 0, 0], ["H", "4d", 0, 0.2399, 0.0592], ["S", "2b", 0, 0.5, 0.2498], ["S", "4d", 0, 0.1588, 0.2393]], "relaxed_in": "r²SCAN+rVV10", "starting_structure": "a calculated one from the Alexandria database"}, "ground_state": {"method": "r²SCAN+rVV10", "program": "dft", "energy_above_hull_meV_per_atom": 24, "magnetic_order": "none"}, "notes_on_the_results": {"notes": ["Without the coupling, neither edge is a threefold level that lies clear of the other bands, so no split-off energy is given.", "Spins at the valence edge: the band's two branches lie within 1 meV of each other. Near the zone-boundary point k = (0, 1, 0) they have no splitting that is linear in k, or one with a coefficient under 0.05 eV Å. The fit gives about 0.016, which is too small to be resolved here.", "Spins at the conduction edge: the band's two branches lie within 1 meV of each other. The edge is a valley away from the k-points at which time reversal makes them meet, so it has no linear coefficient."]}, "run_times": {"this_property": ["r²SCAN single point, 2 runs (6 atoms): 5 s (96 k-points) and 12 s (432 k-points) on 4 vCPUs (Intel Xeon).", "r²SCAN single point with band energies, 3 runs (6 atoms, 96 k-points): from 7 s (bands at 11 k-points) to 19 s (bands at 35 k-points) on 4 vCPUs (Intel Xeon), summing to 35 s.", "r²SCAN+SOC single point with band energies (6 atoms, 96 k-points, with a search for the band edges over many further k-points): 13 s on 16 vCPUs (Intel Xeon).", "Together these used 6.9 vCPU-minutes."]}}